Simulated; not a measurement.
{"property": "binding of a point defect to a dislocation", "host": "AlP", "host_structure": "zinc-blende", "dislocation": "30° Shockley partial", "burgers_vector": "1/6⟨112⟩, 2.24 Å long", "line": "⟨110⟩", "glide_plane": "{111}", "core": "P core", "form": "glide set, with its core atoms paired along the line", "defect": "S in place of P", "series": ["Substitutes for P, and its vacancy, at the 30° Shockley partial (P core) in AlP, by defect", "S in place of P at the dislocations of AlP, by dislocation"], "definition": "The defect's energy in the perfect crystal less that at its best place found at the core, each over the same cell without it, so that a positive value means attraction. The defect is defined by the atoms added and removed, and may take any shape. The main value has the Fermi level at the middle of each method's own gap, and on each side the charge that HSE06 makes stable there, among those found. The cores' own bands keep their filling.", "cell": "A periodic cell of 576 atoms, 15.5 Å long along the line, has two straight dislocations of opposite sign, joined by a ribbon of intrinsic stacking fault. Each lies 19 Å from the nearest other, and the cell was strained to cancel its mean stress, except along the line. The two cores are chemically unlike, and can carry opposite charges, which shifts each one's electrostatic potential. One dislocation takes the defect.", "method": "Plane-wave PAW DFT in our DFT code, at 0 K, with no vibrations or spin–orbit coupling. Every run has a cutoff of 330 eV (the middle of its fade, and below the program's default for many elements) and Gaussian smearing of 0.01 eV. r²SCAN relaxed the structures, at its own lattice. The values in HSE06 and a dielectric-dependent r²SCAN hybrid (13.6% exact exchange, which is 1/ε∞ in r²SCAN) are single points on those. Each supercell's energy follows our DFT code's search for lower electronic states, magnetic ones included. The reference is a perfect supercell of 576 atoms with the same length along the line. Forces are under 0.02 eV/Å, at the k-point (¼, ¼, ¼). Charged cells have Kumagai and Oba's correction, with r²SCAN's static permittivity (a mean of 9.5), and the two cells are aligned by the potential at the atoms farthest from the cores. A charge counts only where our own test finds its carriers bound to the defect, and not spread through the cell or along a core. A carrier that only a hybrid's own relaxation would trap is missed.", "search": "At the core the learned potential PET-MAD made 62 relaxations, from unlike sites and from random leaps. At each charge of the main search another learned potential relaxed 41 starts. DFT relaxed 24 structures: the lowest of those and some sites picked for their strain or bonding, and at other charges its own lowest and some with a bond opened, and some for their likeness to the crystal's best. The perfect crystal was searched likewise, with 3 in DFT.", "known_errors": "This kind of calculation missed its small check against measurements. In Si, r²SCAN binds neutral O 44% and neutral B 90% more strongly than measured, and neutral Au 53% more weakly, though measurements average over sites. A weaker check of sites, mostly against images of nitride alloys, passed with 9 of 10: in eight cases in GaN, AlN and diamond (four from one experiment) r²SCAN puts the solute on the observed side of the core, as its size alone would, and in GaN it picks the dislocation that gathers more Al, but not the one that gathers more Mg. Binding energies in other hosts, and the charge levels, are unchecked. In 15 repeats, a cell with 1.8 times the atoms changed r²SCAN's binding by 0.025 eV (3%) on average, and by up to 0.08 eV (20%) for a charged dopant in GaAs. In 5, a longer line changed it by 0.016 eV (1%) on average. In 29 random cases, two searches from different seeds, one twice as wide and neither with exchanges of atoms, gave main values within 0.05 eV in 25. For a vacancy and an interstitial in SiC they differed by 0.6 and 0.7 eV (19 and 66%). In 6 cases the energy at some charge differed by over 0.1 eV, so the other charges and the levels are less sure. On 67 bindings in 14 semiconductors, r²SCAN in VASP differed by 0.024 eV (2%) on average, and at most by 0.18 eV (43%), for Cu in InP. That leaves out five in which VASP ended in another spin state, and those in which it gave no value. In 58 tests of r²SCAN, PBEsol and RPBE on small cells, these settings gave forces within 0.5% of those at 600 eV with the default cores.", "doubts": ["A charged defect's binding here includes the electrostatic potential of a charged line, which depends on the distance to the other core, and in a real crystal on its screening.", "Some of these results are doubtful; see the notes after them."], "charge": {"at_the_core": -1, "in_the_perfect_crystal": 1}, "binding_energy_eV": {"r²SCAN": 0.69, "HSE06": 0.38, "dielectric-dependent r²SCAN hybrid": 0.59}, "agreement": "All find attraction. They span 0.31 eV, or 56% of their mean size.", "by_charge": {"+1": {"r²SCAN at the core": "4 Al at 2.36–2.43 Å, 0.0 μB", "r²SCAN in the perfect crystal": "4 Al at 2.44 Å, 0.0 μB", "binding_eV": {"r²SCAN": -0.01, "HSE06": -0.01}}, "0": {"r²SCAN at the core": "4 Al at 2.37–2.47 Å, 1.0 μB", "r²SCAN in the perfect crystal": "leaves electrons in a band"}, "−1": {"r²SCAN at the core": "3 Al at 2.28–2.29 Å, 0.0 μB", "r²SCAN in the perfect crystal": "leaves electrons in a band"}, "−3": {"r²SCAN at the core": "3 Al at 2.27–2.35 Å, 0.0 μB, but not stable while the clean core is neutral, so the core itself may hold these carriers", "r²SCAN in the perfect crystal": "not calculated"}}, "charge_levels": {"about": "Transitions between the charges that count, in eV above the perfect crystal's valence edge, so with no shallow, hydrogen-like ones. HSE06 has only the charges that r²SCAN makes stable, or nearly so, in or near its gap, at the core or in the crystal. The core's are given only within the window in which the clean core stays neutral, as judged by the clean array's bands and by opening a bond to trap two carriers.", "r²SCAN": {"crystal's_gap": 1.92, "in_the_perfect_crystal": "none found", "window": [1.04, 1.38], "at_the_core": "none found", "binding_eV_with_the_Fermi_level_at_the_window's_ends": [0.85, 1.53]}, "HSE06": {"crystal's_gap": 2.28, "in_the_perfect_crystal": "none found", "window": [1.08, 1.72], "at_the_core": "none found", "binding_eV_with_the_Fermi_level_at_the_window's_ends": [0.26, 1.54]}}, "by_place": {"about": "r²SCAN's binding at each unlike place that it relaxed, with the charge +1 there and in the perfect crystal. It leaves out 2 where the defect didn't hold that charge or the other dislocation changed, which may be lower.", "columns": ["x from the core's middle (Å)", "y", "the clean site's volume (% over the crystal's)", "nearest atoms", "binding (eV)"], "rows": [[9.4, 8.9, 0.0, "4 Al at 2.44–2.45 Å", -0.01, "between the dislocations"], [0.9, -3.9, -5.3, "4 Al at 2.36–2.43 Å", -0.01], [-3.5, -0.6, -4.5, "4 Al at 2.36–2.47 Å", -0.06], [3.1, -0.6, -4.7, "4 Al at 2.37–2.46 Å", -0.08], [-2.0, 2.6, 3.5, "4 Al at 2.44–2.56 Å", -0.2], [1.6, 2.6, 4.6, "4 Al at 2.37–2.67 Å", -0.25], [-1.9, 2.6, 6.1, "4 Al at 2.46–2.54 Å", -0.25], [2.8, -0.5, 2.6, "4 Al at 2.44–2.51 Å", -0.3], [-0.3, -0.7, 0.6, "1 P + 3 Al at 2.26–2.71 Å", -0.93]]}, "structures_in_r²SCAN": {"about": "Of the main states. Atoms are given in Å from the guest, with z along the line, and at the core y normal to {111}. The crystal's nearest neighbours are 2.37 Å apart. A Löwdin charge depends on its basis, and suits only a comparison of the two places.", "clean_core": {"period_ang": 7.75, "in_7.75_ang_of_line": {"rings_of_3_4_5_or_7_atoms": {"5": 3}, "atoms_without_their_four_usual_neighbours": {"P bonded to 3 Al and 1 P": 2}}, "shortest_and_longest_bonds_ang": {"Al–P": [2.32, 2.46], "P–P": [2.28, 2.28]}, "least_and_greatest_bond_angle_deg": [90, 125]}, "at_the_core": {"ang_from_the_core's_middle": 0.7, "side": "the extra half-plane's (compressed)", "clean_site's_Voronoi_volume_percent_over_the_crystal's": 1.4, "clean_site's_neighbours": {"Al": 3, "P": 1}, "electron's_potential_energy_at_the_clean_site_over_the_far_atoms'_eV": -0.97, "nearest_atoms": "3 Al at 2.28–2.29 Å", "ang_off_its_site": 0.83, "host_atoms_that_moved_over_0.3_bonds": 1, "Lowdin_charge_e": -0.35, "moment_added_to_the_cell_muB": 0.0, "charge_correction_eV": 0.08, "atoms": ["S 0.00 0.00 0.00", "Al -2.04 0.97 0.35", "Al -0.01 -2.29 -0.04", "Al 2.05 0.94 -0.42", "P 3.11 0.15 1.59", "P -3.12 0.17 -1.62", "P 1.06 -3.00 1.93", "P -2.23 -3.02 0.16", "P 1.06 -2.99 -2.04", "P -1.70 3.30 0.73", "P 1.77 3.26 -0.83", "P -3.09 0.16 2.31", "P 3.13 0.16 -2.36", "Al -1.96 0.93 -3.57", "Al 0.59 4.03 1.05", "Al 2.01 0.92 3.59"]}, "in_the_perfect_crystal": {"nearest_atoms": "4 Al at 2.44 Å", "ang_off_its_site": 0.0, "host_atoms_that_moved_over_0.3_bonds": 0, "Lowdin_charge_e": -0.24, "moment_added_to_the_cell_muB": 0.0, "charge_correction_eV": 0.08, "atoms": ["S 0.00 0.00 0.00", "Al 2.30 0.81 0.00", "Al -1.15 0.81 1.99", "Al -1.15 0.81 -1.99", "Al 0.00 -2.44 0.00", "P -1.11 3.16 -1.92", "P 3.34 -0.01 1.94", "P -3.35 -0.01 1.92", "P 1.12 -3.15 -1.94", "P 3.34 -0.01 -1.94", "P -1.11 3.16 1.92", "P 2.22 3.16 0.00", "P -3.35 -0.01 -1.92", "P 1.12 -3.15 1.94", "P -2.24 -3.15 0.00", "P 0.01 -0.01 -3.87", "P 0.01 -0.01 3.87"]}}, "notes_on_the_results": {"doubts": ["In r²SCAN the clean cell would itself take up charge at that Fermi level, so the neutral line isn't the true reference there."]}, "run_times": ["r²SCAN relaxation of the host alone in the dipole's cell, with a search for lower electronic states, in our DFT code (576 atoms): 26 s on one H100.", "a search of a defect's sites and shapes, with the learned potential PET-MAD, 2 runs (576 atoms): 262 to 274 s each on 16 vCPUs (AMD EPYC 9755).", "r²SCAN relaxation of the defect in the dipole's cell, with a search for lower electronic states, in our DFT code, 24 runs (576 atoms): 25 to 64 s each on one H100.", "relaxations with a learned potential, and not DFT, 7 runs (576 atoms): 4 to 16 s each on one shared H100.", "r²SCAN relaxation of the host after the guest has left, in the dipole's cell, with a search for lower electronic states, in our DFT code, 4 runs (576 atoms): 36 to 52 s each on one H100.", "HSE06 single point of the defect in the dipole's cell, with a search for lower electronic states, in our DFT code, 3 runs (576 atoms): 45 to 48 s each on one H100.", "HSE06 single point of the host alone in the dipole's cell, with a search for lower electronic states, in our DFT code (576 atoms): 45 s on one H100.", "r²SCAN relaxation of carriers that the clean core traps, in the dipole's cell, with a search for lower electronic states, in our DFT code, 2 runs (576 atoms): 28 to 35 s each on one H100.", "HSE06 single point of carriers that the clean core traps, in the dipole's cell, with a search for lower electronic states, in our DFT code (576 atoms): 48 s on one H100.", "dielectric-dependent r²SCAN hybrid single point of the defect in the dipole's cell, with a search for lower electronic states, in our DFT code (576 atoms): 66 s on one H100.", "dielectric-dependent r²SCAN hybrid single point of the host alone in the dipole's cell, with a search for lower electronic states, in our DFT code (576 atoms): 65 s on one H100.", "r²SCAN relaxation of the host alone in the perfect supercell, with a search for lower electronic states, in our DFT code (576 atoms): 24 s on one H100.", "r²SCAN relaxation of the defect in the perfect supercell, with a search for lower electronic states, in our DFT code, 3 runs (576 atoms): 31 to 57 s each on one H100.", "HSE06 single point of the defect in the perfect supercell, with a search for lower electronic states, in our DFT code (576 atoms): 45 s on one H100.", "HSE06 single point of the host alone in the perfect supercell, with a search for lower electronic states, in our DFT code (576 atoms): 44 s on one H100.", "dielectric-dependent r²SCAN hybrid single point of the defect in the perfect supercell, with a search for lower electronic states, in our DFT code (576 atoms): 67 s on one H100.", "dielectric-dependent r²SCAN hybrid single point of the host alone in the perfect supercell, with a search for lower electronic states, in our DFT code (576 atoms): 68 s on one H100."]}